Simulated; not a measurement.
{"material": "amorphous SiO₂/largely crystalline HfO₂ with an oxide layer of 75% P and 25% Y", "family": "dipole layers between amorphous silica and largely crystalline hafnia", "design": {"dopant": "P", "codopant": "Y", "share": 25}, "added_cations_1e14_per_cm2": {"P": 5.44, "Y": 1.81}, "method": "Learned potentials made this structure. NEP89 quenched the two films, and PET-MAD relaxed them, and then, with every mass set to 25 u, melted the middle of the stack at 5000 K, held it at 3200 K for 4.5 ps, cooled it to 1400 K in 9 ps and then to 100 K, and relaxed it. r²SCAN at 500 eV (PAW, Γ point, dipole correction) then relaxed it for up to 12 steps, towards 0.12 eV/Å. Atoms tagged 0 stayed where the potentials put them, and those tagged 2 moved as one body. The undoped stacks' and crystalline oxides' values were calculated beforehand in the DFT code, with the same PAW files. A threshold shift is the vacuum step of a blank, which is the same stack with a layer of HfO₂, less this stack's. Each film's order is measured by the strongest Bragg peak of its outermost 12 cations, which is 1 in a perfect crystal. With only that many atoms, even a glass has a sizeable peak by chance. They are mostly atoms that are held during the melt, so either film can be less ordered nearer the layer. A cell counts only if a chain of bonds to oxygen joins the silica to the hafnia. By our own rule, a bond is within 1.25 times the sum of two covalent radii, or 3.1 Å for Ag, Cd, Hg, Tl, Pb, Bi and Po. This test wasn't applied to the blank's cells, or to those of the check against measurements. In trials with P alone, no chain of bonds joined the silica to the hafnia in 3 of 16 cells. The shift of such a cell is that of two separate faces with the oxide between them, and not of a bonded gate stack.", "check_against_measurements": "This method missed its check: for six elements, differences between mean shifts were 0.32 V off, where 0.25 was allowed and predicting no change gives 0.44. That supports a large change's direction, and not its size. The other quantities are unchecked. No measured shift was compared for P. Measured with Y alone, in other stacks: −0.14 V for 0.1 nm of its oxide, and −0.22 V for 0.7 nm (Zheng et al., IEEE Transactions on Electron Devices, 2022).", "limits": "There is no silicon channel, gate metal or fixed charge, and the layer was put at the interface by hand. The potentials have no explicit long-range electrostatics. PET-MAD's energies favour large dipoles more than r²SCAN's do, so it probably exaggerates differences between layers. The slab's free faces can set its gap. The melt's height is fixed by an assumed volume for each oxide, which the added thickness mostly repeats.", "zero_of_the_shifts": "The blank only adds HfO₂ to HfO₂, which should shift nothing, yet its vacuum step lies 0.26 ± 0.05 V from that of the stack with no layer, for an unknown cause. So the zero of these shifts is unsure by about that much, and those from the blank were mostly more negative than the measured ones.", "threshold_shift_of_all_cells_V": {"mean": -0.42, "standard_error": 0.111, "cells": 114, "mean_from_the_stack_with_no_layer": -0.139}, "r2SCAN": {"vacuum_step_hafnia_less_silica_eV": -1.405, "slab_gap_eV": 4.025, "highest_filled_state_shares": {"O": 0.95, "Si": 0.0, "Hf": 0.05, "P": 0.0, "Y": 0.0}, "lowest_empty_state_shares": {"O": 0.38, "Si": 0.0, "Hf": 0.62, "P": 0.0, "Y": 0.0}, "threshold_shift_V": -0.491, "largest_force_left_eV_per_angstrom": 0.117, "dopants": {"P": {"effective_coordination_number": 3.91, "oxygen_bond_angstrom": 1.538, "share_of_its_oxygens_on_Si": 0.17, "share_of_its_oxygens_on_Hf": 0.74}, "Y": {"effective_coordination_number": 4.91, "oxygen_bond_angstrom": 2.258, "share_of_its_oxygens_on_Si": 0.27, "share_of_its_oxygens_on_Hf": 0.82}}, "strongest_Bragg_peak_of_the_outermost": {"Hf": 1.0, "Si": 0.72}, "fewest_bonds_to_cut_to_part_the_films": 8, "Si_O_Si_bridges": 40, "oxygens_on_one_Si": 16, "O_O_bonds": 0}, "structure_from_the_learned_potentials": {"cell_angstrom": [10.5, 10.5, 30.0], "elements": "O O O O Si Si O Si Si Si Si O O Si O O O O Si O O O Si O O O Si Si O Si Si Si Si O O O O Si O O O Si O Si O O O O Si O O O O O O Si Si O Si O O O O O Si O O O O Si O O Hf O O O O O O O O O O O O O O Hf O Hf O Hf O O Hf O O O O O Hf Hf O Hf O O O O O Hf O Hf Hf Hf O Hf O Hf O Hf O O O O O O Hf Hf Hf O Hf O O O Hf Hf Hf O O O O Hf Hf O O P O O Y O O O O O Y O P O O O O P P P O O O P O O", "tags": "11100110101111110100100100100100010101110111101110000011010011101010010111211112112221122211221212112121222222211222121212121112221211212112111211111111111111111111111111", "positions_angstrom": [[1.294, 3.294, 10.564], [6.444, 3.412, 12.14], [0.603, 6.566, 13.516], [1.158, 9.436, 7.232], [10.282, 9.322, 8.038], [8.064, 5.899, 11.806], [4.398, 2.988, 14.037], [3.871, 9.848, 6.546], [1.697, 1.8, 11.022], [7.702, 5.45, 6.498], [3.618, 0.318, 9.378], [5.309, 8.437, 12.533], [1.162, 5.997, 10.893], [10.309, 3.13, 16.035], [6.63, 0.028, 11.656], [0.549, 0.801, 11.58], [6.388, 6.367, 6.298], [2.544, 1.113, 14.561], [8.786, 3.986, 8.891], [4.925, 8.612, 6.376], [10.173, 4.688, 9.213], [4.45, 1.598, 8.868], [5.206, 7.167, 7.059], [9.04, 9.769, 11.955], [5.641, 7.363, 8.624], [8.546, 9.056, 5.458], [5.154, 10.021, 12.001], [4.771, 2.083, 7.354], [7.656, 3.997, 5.763], [1.153, 4.752, 9.86], [1.164, 9.407, 5.62], [3.706, 4.853, 7.954], [9.131, 0.048, 5.861], [4.897, 4.939, 9.111], [3.899, 6.18, 7.019], [7.882, 3.219, 9.964], [9.299, 10.493, 7.491], [7.917, 3.168, 11.556], [5.66, 5.308, 15.666], [7.322, 5.885, 13.269], [9.624, 7.906, 7.578], [10.464, 9.826, 11.194], [4.595, 0.421, 13.195], [7.984, 0.344, 12.478], [4.27, 10.055, 10.651], [0.422, 7.996, 5.212], [2.191, 0.945, 9.741], [7.051, 6.058, 10.546], [5.608, 6.222, 9.815], [3.931, 3.467, 7.123], [6.352, 2.299, 7.222], [4.395, 0.877, 6.311], [0.125, 0.099, 5.155], [2.744, 9.601, 5.361], [5.019, 9.871, 16.522], [3.594, 1.675, 13.499], [9.46, 7.758, 5.942], [0.789, 8.562, 11.703], [7.792, 2.586, 6.569], [8.871, 6.288, 5.722], [8.857, 4.458, 11.896], [8.539, 1.824, 12.14], [9.274, 6.954, 11.795], [8.246, 1.367, 5.579], [4.31, 6.141, 15.336], [8.867, 2.793, 7.78], [2.867, 2.029, 12.1], [2.251, 5.004, 8.653], [7.91, 5.144, 8.103], [0.476, 7.003, 12.001], [3.472, 9.816, 8.134], [10.359, 9.578, 9.603], [3.281, 3.809, 17.257], [7.865, 7.722, 18.86], [1.453, 9.497, 24.843], [0.558, 6.037, 17.837], [7.741, 0.308, 14.078], [8.435, 4.763, 18.835], [5.401, 2.234, 20.719], [6.696, 5.999, 24.845], [3.074, 9.342, 21.043], [10.358, 8.629, 18.059], [1.768, 7.747, 23.026], [9.511, 9.502, 24.793], [9.507, 6.006, 24.8], [9.247, 7.807, 16.103], [2.69, 9.389, 17.138], [5.548, 0.75, 24.414], [4.298, 4.257, 22.833], [8.14, 6.003, 23.323], [5.696, 6.41, 20.45], [9.062, 6.562, 17.896], [4.298, 0.75, 22.828], [7.024, 4.252, 23.03], [7.091, 4.096, 17.06], [7.022, 0.751, 23.029], [0.894, 0.538, 18.07], [4.254, 6.009, 24.791], [1.898, 7.454, 19.492], [5.625, 9.085, 20.76], [5.552, 4.251, 24.417], [4.68, 0.445, 20.734], [7.022, 7.751, 23.032], [9.348, 4.381, 20.639], [1.771, 0.75, 23.026], [9.55, 0.751, 22.839], [9.51, 2.501, 24.794], [6.697, 9.501, 24.845], [1.768, 4.253, 23.02], [2.886, 9.499, 23.309], [4.255, 9.502, 24.782], [9.414, 0.674, 20.848], [7.198, 7.769, 20.661], [0.305, 0.749, 24.42], [9.549, 4.253, 22.84], [5.548, 7.75, 24.418], [4.202, 7.696, 15.869], [0.306, 4.25, 24.421], [5.204, 3.953, 17.966], [0.303, 7.748, 24.424], [4.409, 8.077, 18.37], [1.452, 5.996, 24.844], [8.175, 9.646, 21.167], [1.453, 2.503, 24.837], [0.678, 5.253, 20.126], [8.512, 2.562, 21.089], [8.151, 1.263, 15.72], [2.888, 6.001, 23.312], [8.138, 9.501, 23.322], [4.255, 2.502, 24.782], [1.541, 9.579, 19.239], [6.696, 2.501, 24.841], [1.36, 2.929, 16.55], [3.838, 1.642, 16.907], [8.14, 2.501, 23.32], [4.02, 7.597, 20.566], [2.887, 2.502, 23.307], [8.722, 10.162, 16.841], [0.331, 9.9, 20.655], [9.55, 7.748, 22.839], [6.383, 1.428, 16.873], [1.514, 0.784, 16.194], [5.975, 4.187, 13.878], [4.297, 7.749, 22.83], [10.128, 4.405, 15.154], [1.505, 6.01, 19.047], [8.322, 5.992, 21.218], [2.85, 5.389, 18.614], [9.296, 6.19, 14.483], [4.615, 6.51, 11.13], [2.821, 2.839, 21.216], [5.074, 0.38, 18.725], [0.496, 2.221, 20.382], [2.351, 3.04, 18.867], [4.677, 4.283, 20.589], [3.107, 5.244, 15.854], [4.257, 7.269, 12.445], [7.155, 3.196, 15.145], [2.887, 7.719, 12.579], [3.212, 5.933, 21.245], [2.668, 0.84, 19.896], [4.047, 8.699, 17.056], [5.063, 0.794, 17.293], [2.0, 2.228, 20.078], [8.026, 5.696, 16.465], [0.418, 9.611, 15.72], [10.175, 1.615, 15.334], [9.851, 9.116, 16.681], [4.583, 6.207, 13.648], [8.911, 2.891, 16.978]]}, "structure_after_r2SCAN": {"cell_angstrom": [10.5, 10.5, 30.0], "elements": "O O O O Si Si O Si Si Si Si O O Si O O O O Si O O O Si O O O Si Si O Si Si Si Si O O O O Si O O O Si O Si O O O O Si O O O O O O Si Si O Si O O O O O Si O O O O Si O O Hf O O O O O O O O O O O O O O Hf O Hf O Hf O O Hf O O O O O Hf Hf O Hf O O O O O Hf O Hf Hf Hf O Hf O Hf O Hf O O O O O O Hf Hf Hf O Hf O O O Hf Hf Hf O O O O Hf Hf O O P O O Y O O O O O Y O P O O O O P P P O O O P O O", "tags": "11100110101111110100100100100100010101110111101110000011010011101010010111211112112221122211221212112121222222211222121212121112221211212112111211111111111111111111111111", "positions_angstrom": [[1.31, 3.265, 10.538], [6.474, 3.395, 12.206], [0.625, 6.607, 13.514], [1.158, 9.436, 7.232], [10.282, 9.322, 8.038], [8.043, 5.909, 11.814], [4.375, 3.038, 14.037], [3.871, 9.848, 6.546], [1.724, 1.782, 11.023], [7.702, 5.45, 6.498], [3.642, 0.308, 9.38], [5.39, 8.486, 12.53], [1.164, 5.955, 10.916], [10.231, 3.283, 16.036], [6.7, 0.053, 11.64], [0.595, 0.776, 11.603], [6.388, 6.367, 6.298], [2.556, 1.131, 14.541], [8.786, 3.986, 8.891], [4.925, 8.612, 6.376], [10.175, 4.675, 9.223], [4.45, 1.598, 8.868], [5.206, 7.167, 7.059], [9.101, 9.777, 12.043], [5.641, 7.363, 8.624], [8.546, 9.056, 5.458], [5.217, 10.068, 11.995], [4.771, 2.083, 7.354], [7.656, 3.997, 5.763], [1.159, 4.728, 9.859], [1.164, 9.407, 5.62], [3.706, 4.853, 7.954], [9.131, 0.048, 5.861], [4.87, 4.957, 9.14], [3.899, 6.18, 7.019], [7.851, 3.25, 9.96], [9.299, 10.493, 7.491], [7.921, 3.179, 11.553], [5.604, 5.401, 15.679], [7.302, 5.909, 13.273], [9.624, 7.906, 7.578], [10.484, 9.817, 11.197], [4.658, 0.483, 13.181], [8.036, 0.385, 12.488], [4.334, 10.07, 10.645], [0.422, 7.996, 5.212], [2.209, 0.906, 9.756], [7.02, 6.076, 10.565], [5.58, 6.249, 9.83], [3.931, 3.467, 7.123], [6.352, 2.299, 7.222], [4.395, 0.877, 6.311], [0.125, 0.099, 5.155], [2.744, 9.601, 5.361], [4.931, 10.014, 16.574], [3.614, 1.702, 13.492], [9.46, 7.758, 5.942], [0.805, 8.521, 11.618], [7.792, 2.586, 6.569], [8.871, 6.288, 5.722], [8.844, 4.479, 11.878], [8.603, 1.84, 12.078], [9.264, 6.957, 11.832], [8.246, 1.367, 5.579], [4.272, 6.262, 15.35], [8.867, 2.793, 7.78], [2.9, 2.044, 12.083], [2.251, 5.004, 8.653], [7.91, 5.144, 8.103], [0.473, 6.99, 11.99], [3.472, 9.816, 8.134], [10.316, 9.609, 9.605], [3.192, 3.958, 17.276], [7.71, 7.881, 18.892], [1.235, 9.67, 24.869], [0.411, 6.198, 17.819], [7.734, 0.424, 14.077], [8.274, 4.943, 18.834], [5.189, 2.408, 20.783], [6.477, 6.171, 24.871], [2.864, 9.502, 21.071], [10.232, 8.788, 18.025], [1.549, 7.919, 23.052], [9.293, 9.674, 24.819], [9.289, 6.179, 24.826], [9.096, 7.993, 16.079], [2.575, 9.501, 17.075], [5.33, 0.922, 24.44], [4.08, 4.429, 22.859], [7.922, 6.175, 23.349], [5.5, 6.58, 20.49], [8.927, 6.769, 17.89], [4.08, 0.922, 22.854], [6.805, 4.424, 23.056], [7.021, 4.273, 17.099], [6.804, 0.923, 23.055], [0.834, 0.698, 18.006], [4.036, 6.182, 24.817], [1.732, 7.614, 19.487], [5.428, 9.255, 20.802], [5.334, 4.423, 24.443], [4.487, 0.617, 20.765], [6.804, 7.923, 23.058], [9.164, 4.563, 20.657], [1.553, 0.922, 23.052], [9.332, 0.923, 22.865], [9.291, 2.673, 24.82], [6.478, 9.673, 24.871], [1.55, 4.426, 23.046], [2.668, 9.671, 23.335], [4.036, 9.674, 24.808], [9.198, 0.854, 20.87], [7.009, 7.939, 20.68], [0.087, 0.921, 24.446], [9.331, 4.426, 22.866], [5.329, 7.922, 24.444], [4.185, 7.813, 15.904], [0.088, 4.422, 24.447], [5.099, 4.116, 17.984], [0.085, 7.92, 24.45], [4.264, 8.244, 18.403], [1.234, 6.168, 24.87], [7.974, 9.822, 21.194], [1.234, 2.675, 24.863], [0.492, 5.435, 20.114], [8.318, 2.748, 21.106], [8.059, 1.435, 15.706], [2.67, 6.173, 23.338], [7.92, 9.673, 23.348], [4.037, 2.674, 24.808], [1.382, 9.744, 19.225], [6.478, 2.673, 24.867], [1.295, 3.071, 16.506], [3.763, 1.801, 16.906], [7.922, 2.673, 23.346], [3.828, 7.768, 20.601], [2.669, 2.674, 23.333], [8.614, 10.343, 16.848], [0.112, 10.097, 20.574], [9.332, 7.92, 22.865], [6.304, 1.559, 16.912], [1.422, 0.92, 16.135], [5.933, 4.259, 13.885], [4.079, 7.922, 22.856], [10.022, 4.542, 15.141], [1.346, 6.171, 19.039], [8.123, 6.156, 21.236], [2.691, 5.543, 18.622], [9.274, 6.355, 14.474], [4.592, 6.584, 11.143], [2.586, 3.018, 21.244], [4.944, 0.57, 18.768], [0.306, 2.388, 20.338], [2.237, 3.188, 18.875], [4.466, 4.457, 20.625], [3.048, 5.383, 15.852], [4.277, 7.374, 12.455], [7.098, 3.314, 15.178], [2.942, 7.909, 12.612], [3.004, 6.11, 21.272], [2.484, 1.002, 19.938], [3.942, 8.838, 17.063], [4.972, 0.948, 17.323], [1.818, 2.396, 20.079], [7.951, 5.856, 16.453], [0.28, 9.769, 15.678], [10.08, 1.784, 15.308], [9.722, 9.292, 16.654], [4.561, 6.306, 13.659], [8.852, 3.047, 17.002]]}, "notes_on_the_results": {"note": "This is one small cell. Its step scatters from cell to cell by 0.6 to 1.2 V, depending on the layer, so only the mean of many is a prediction. A state's shares are as the DFT code divides it among the atoms, and another division would give other shares. In 26 of the 114 cells in the mean, cutting 3 bonds or fewer would part the two films. The other 88 have a mean shift of −0.44 ± 0.13 V."}, "run_times": ["melt and quench of 2 cells with the learned potential PET-MAD, 64 runs (170 atoms): 2,610 to 5,539 s each on 4 vCPUs (AMD EPYC, Intel Xeon).", "r²SCAN relaxation, 128 runs (170 atoms): 126 to 662 s each on 16 vCPUs (AMD EPYC, Intel Xeon).", "HSE06 single point, 3 runs (170 atoms): 481 to 887 s each on 16 vCPUs (AMD EPYC, Intel Xeon)."]}